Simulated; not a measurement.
{"formula": "GeSi", "space_group": "P-6m2", "property": "Raman spectrum", "method": {"name": "harmonic modes at Γ, from force constants, Born charges and Raman tensors by perturbation theory in r²SCAN, with Placzek's formula for a powder's areas at 532 nm and 300 K, off resonance", "program": "The DFT code, with our own scripts for the modes, their symmetries and their areas", "known_error": "In our tests on 40 insulators, half of 110 measured Raman lines were met within 1.4%, and nine in ten within 7%; the line of largest area was the one that is measured strongest in 8 of 10 crystals (whose spectra we took from memory), and no efficiency was set against a measured one."}, "notes": ["Strongest means of largest area. Widths aren't calculated, and a narrow line may stand taller.", "Only a few kinds of bond are examined in naming a mode's motion, so it may also stretch others.", "Polar modes are given at their transverse frequencies, with only the Raman area that is scattered within about 15 cm⁻¹ of those. Their longitudinal and oblique waves scatter at other frequencies, and are left out of the lines, the total and the shares.", "Stability away from Γ wasn't calculated."], "caution": "Some of these results are doubtful; see the notes after them.", "structure": {"cell": {"a": 3.907, "c": 6.454}, "sites": [["Ge", "2g", 0, 0, 0.191], ["Si", "2h", "1/3", "2/3", 0.3166]], "relaxed_in": "r²SCAN", "starting_structure": "a calculated one from the Alexandria database"}, "values": {"lines_allowed_by_symmetry": 5, "strongest_line_cm-1": 263, "strongest_line_percent_of_area": 49, "strongest_line_efficiency_1e-9_per_cm_per_sr": 3200, "total_efficiency_1e-9_per_cm_per_sr": 6500, "lines": [{"frequency_cm-1": 77, "symmetry": "E″", "area_percent_of_strongest": 3, "kinetic_energy_and_motion": "Ge 75%, Si 25%"}, {"frequency_cm-1": 263, "symmetry": "A1′", "area_percent_of_strongest": 100, "kinetic_energy_and_motion": "Ge 97%"}, {"frequency_cm-1": 396, "symmetry": "E′", "area_percent_of_strongest": 62, "kinetic_energy_and_motion": "Si 72%, Ge 28%; stretches Ge–Si"}, {"frequency_cm-1": 416, "symmetry": "E″", "area_percent_of_strongest": 20, "kinetic_energy_and_motion": "Si 75%, Ge 25%; stretches Ge–Si"}, {"frequency_cm-1": 470, "symmetry": "A1′", "area_percent_of_strongest": 19, "kinetic_energy_and_motion": "Si 97%; stretches Si–Si"}], "optical_modes_by_where_symmetry_allows_them": {"Raman": "2A1′ + 2E″", "infrared": "A2″", "Raman and infrared": "E′"}, "mean_electronic_permittivity": 12.8}, "ground_state": {"method": "r²SCAN", "program": "dft", "energy_above_hull_meV_per_atom": 24, "magnetic_order": "none"}, "notes_on_the_results": {"notes": ["In the vibration at 263 cm⁻¹, with the largest move of an atom taken as 0.1 Å, the first-order changes of length include +0.06 Å for Si–Si (2.37 Å long), +0.02 Å for Ge–Si (2.40 Å long) and −0.20 Å for Ge–Ge (2.47 Å long).", "With a least direct gap of only 0.82 eV in r²SCAN, the Raman strengths are rough, and in our test a gap of 1.2 eV gave ZnO the wrong strongest line. They grow fast as a gap narrows, so any error in the gap shows in them, and a laser of 2.33 eV that is near the real gap, or above it, gives other strengths, by resonance.", "The remaining notes are on the crystal's structure and ground state.", "Another structure of this formula, one from the Materials Project in space group P2_1, lies 16 meV per atom below the crystal.", "At its size, the gap in r²SCAN is typically 20 to 40% too narrow, by our tests, and can be under half the real one."]}, "run_times": {"this_property": ["r²SCAN DFPT Γ-point phonons, permittivity and Born charges with their ground state (4 atoms, 320 k-points, 1,372-point k-mesh for the density and further k-points of its own for the field's response): 2.8 min on 4 vCPUs (Intel Xeon).", "r²SCAN DFPT Raman tensors and χ⁽²⁾ with their ground state (4 atoms, 144 k-points, 2,560-point k-mesh for the density and further k-points of its own for the field's response): 2.4 min on 16 vCPUs (Intel Xeon).", "Together these used 49 vCPU-minutes."]}}